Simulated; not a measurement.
{"formula": "FeCo14Zn", "space_group": "Amm2", "property": "plasma frequency and Fermi velocity", "method": {"name": "r²SCAN", "program": "The DFT code and BoltzTraP2 26.3.1", "known_error": "In our tests on 28 metals, its plasma frequencies missed the measured ones by 13% in the median and were mostly too high, most of all in the magnets Fe and FeSn, at 1.7 and 2.6 times the measured."}, "notes": ["BoltzTraP2 interpolated the bands from 3726 irreducible k-points. The sums over the Fermi surface are at 300 K, without spin–orbit coupling. The plasma frequency is Drude's, unscreened. All electrons are taken to have one mean free path λ, which isn't calculated. Correlations that make electrons heavier are left out.", "These are the figures of the magnetic order that is given, and can change much with that order.", "The remaining notes are on the crystal's structure and ground state.", "r²SCAN puts the magnetic metals Cr, Fe and Co too low in energy beside many of their compounds, so one that has been made can seem unstable, most of all where that element is among its competing phases.", "r²SCAN can give a metal moments that are too large, or that the real one lacks, and can choose the wrong order."], "values": {"plasma_frequency_eV": 5.44, "rms_fermi_velocity_1e5_m_per_s": 3.83, "resistivity_times_mean_free_path_1e-16_ohm_m2": 10.6, "lowest_plasma_frequency_eV": 5.35, "highest_plasma_frequency_eV": 5.53, "resistivity_times_mean_free_path_along_best_axis_1e-16_ohm_m2": 9.64, "resistivity_times_mean_free_path_along_worst_axis_1e-16_ohm_m2": 11.9, "spin_polarisation_of_current_percent": 81}, "structure": {"cell": {"a": 8.133, "b": 4.99, "c": 8.632}, "sites": [["Fe", "2a", 0, 0, 0], ["Co", "2b", 0.5, 0, 0.1701], ["Co", "2b", 0.5, 0, 0.6713], ["Co", "4c", 0.256, 0, 0.8364], ["Co", "4c", 0.2492, 0, 0.3351], ["Co", "4d", 0, 0.2456, 0.2512], ["Co", "4e", 0.5, 0.247, 0.9193], ["Co", "8f", 0.2558, 0.2523, 0.0879], ["Zn", "2a", 0, 0, 0.5049]], "relaxed_in": "r²SCAN", "starting_structure": "a calculated one from the Alexandria database"}, "ground_state": {"method": "r²SCAN", "program": "dft", "energy_above_hull_meV_per_atom": 65, "magnetic_order": "ferromagnetic"}, "notes_on_the_results": {"notes": ["The plasma frequency is 5.53 eV along a, 5.42 along b and 5.35 along c, with a root mean square of 5.44.", "The resistivity times λ is 9.64 × 10⁻¹⁶ Ω m² along b, 10.6 along c and 11.9 along a, with a harmonic mean of 10.6.", "The mean plasma frequency is 5.18 eV for the majority spin and 1.65 eV for the minority spin, which add in squares. In these sums the two spins have 0.14 and 0.70 states per eV and atom, with root-mean-square velocities of 8.95 and 1.28 × 10⁵ m/s. With one relaxation time, the current's spin polarisation is 81%, in favour of the majority spin."]}, "run_times": {"this_property": ["r²SCAN single point with band energies, 34 runs (16 atoms, 1,200 k-points, spin-polarised): from 93 s (bands at 248 k-points) to 6.7 min (bands at 249 k-points) on 16 vCPUs, summing to 2.1 h.", "BoltzTraP2, band interpolation and Boltzmann transport, 4 runs (16 atoms): from 30 s (22 bands, 93 irreducible k-points) to 47 s (23 bands, 1,379 irreducible k-points) on 4 vCPUs (AMD EPYC), summing to 2.4 min.", "BoltzTraP2, band interpolation and Boltzmann transport (16 atoms, 23 bands, 3,726 irreducible k-points): 97 s on 32 vCPUs (Intel Xeon).", "Together these used 34 vCPU-hours."]}}